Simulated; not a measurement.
{"formula": "BeGeAs2", "space_group": "I-42d", "property": "point defect", "of": {"defect": "interstitial H"}, "method": {"name": "r²SCAN supercell at one k-point, searched from several starting structures in PBEsol, corrected for its size, and set against HSE06's band edges", "program": "VASP 6.6.1, with our DFT code for the band edges and the permittivity, and pydefect 0.10.1 for the correction", "known_error": "Hydrogen's levels were 0.07 eV from measured ones on average in eight semiconductors; formation energies were 0.5 eV off for Schottky and Frenkel pairs, nearly all in halides, and a like calculation of neutral oxygen vacancies was 0.8 eV off."}, "notes": ["Charges from +1 to −1 were calculated, in a supercell of 48 atoms whose images lie 10.1 Å apart. There, at one mean-value k-point, away from Γ, VASP relaxed ten defect structures with PBEsol, and then, with r²SCAN, the best at each charge that the defect held. A relaxation stops, often at its first step in the second functional, once it is predicted to gain under 4 meV more in the first or 8 meV in the second, and that gain is counted. One that runs out of steps may have up to 50 meV left. The size correction (after Kumagai and Oba) uses a static permittivity of 12.1 to 12.3 by axis.", "H₂ is taken as no richer than at 1000 K and 1 bar, and all else is at 0 K.", "Only its likeliest places were calculated, so a lower one may have been missed. Only the nearest neighbours are listed, so longer bonds may be left out."], "structure": {"cell": {"a": 5.4, "c": 10.849}, "sites": [["Be", "4a", 0, 0, 0], ["Ge", "4b", 0, 0, 0.5], ["As", "8d", 0.2217, 0.25, 0.125]], "relaxed_in": "r²SCAN", "starting_structure": "a calculated one from the Materials Project"}, "values": {"host_band_gap_eV": 1.3, "stable_charges": [1, -1], "transition_levels": [{"charges": "+1/-1", "above_valence_band_eV": 0.87, "below_conduction_band_eV": 0.43}], "formation_energy_with_fermi_level_at_valence_band_top_eV": {"+1": 1.47, "-1": 3.2}, "formation_energy_with_fermi_level_in_mid_gap_eV": 2.12, "growth_for_these_energies": {"favours_the_defect": "most", "chemical_potentials_from_elements_at_0_K_eV": {"H": -0.71}, "in_equilibrium_with": ["H₂ gas at 1000 K and 1 bar"]}}, "ground_state": {"method": "r²SCAN", "program": "our DFT code", "energy_above_hull_meV_per_atom": 0, "magnetic_order": "none"}, "notes_on_the_results": {"notes": ["Aligned by the mean electrostatic potential, HSE06's valence-band top lies 0.19 eV below r²SCAN's, and its conduction-band bottom 0.18 eV above r²SCAN's, whose gap is 0.92 eV with the supercell's settings. Unless it is said below, a deep level stays put while those edges move, so its depth changes by that edge's shift.", "The level (+1/−1) takes more than one electron at once (negative U), and there the charge 0 lies 0.40 eV higher by a hydrogen-like estimate.", "At a charge of +1, it has 1 As at 1.54 Å and 1 Be at 1.63 Å. At a charge of −1, it has 1 As at 1.59 Å.", "The remaining notes are on the crystal's structure and ground state.", "At its size, the gap in r²SCAN is typically 20 to 40% too narrow, by our tests, and can be under half the real one."]}, "run_times": {"this_property": ["Our DFT code, r²SCAN single point (8 atoms, 75 k-points): 8 s on 4 vCPUs (AMD EPYC).", "Our DFT code, HSE06 single point with band energies (8 atoms, 5×5×5 k-mesh, bands at 4 k-points): 63 s on 16 vCPUs (AMD EPYC).", "Our DFT code, r²SCAN single point with band energies (8 atoms, 147 k-points, bands at 4 k-points): 8 s on 4 vCPUs (AMD EPYC).", "Our DFT code, r²SCAN DFPT Γ-point phonons, permittivity and Born charges with their ground state (8 atoms, 147 k-points, 8×8×8 k-mesh for the density and further k-points of its own for the field's response): 3.5 min on 4 vCPUs (Intel Xeon 6975P-C).", "pydefect, finite-size charge corrections, 10 runs: 2 s each on 4 vCPUs (Intel Xeon), summing to 20 s.", "Its runs, timed or not, include those on the perfect crystal, and any on an element, but not those behind its hull of competing phases."]}}